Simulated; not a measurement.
{"formula": "In2TeSe2", "space_group": "I4_1md", "property": "a calculation that gave no result", "of": {"calculation": "a switching path"}, "method": {"name": "a switching path, for the crystal as relaxed in r²SCAN+rVV10", "program": "The DFT code for the ground state"}, "notes": ["The remaining notes are on the crystal's structure and ground state.", "The gap in r²SCAN+rVV10 is typically 20 to 30% too narrow, by our tests.", "With spin–orbit coupling a gap in r²SCAN+rVV10 is usually too narrow, so it needn't be nearer the real one than the gap without."], "structure": {"cell": {"a": 7.698, "c": 11.441}, "sites": [["In", "8b", 0, 0.2301, 0], ["Te", "4a", 0, 0, 0.5944], ["Se", "8b", 0, 0.2458, 0.2265]], "relaxed_in": "r²SCAN+rVV10", "starting_structure": "a calculated one, made by putting other elements into a structure from the Materials Project or the Crystallography Open Database and relaxing it with the learned potential PET-OMat"}, "ground_state": {"method": "r²SCAN+rVV10", "program": "dft", "energy_above_hull_meV_per_atom": 9, "magnetic_order": "none"}, "notes_on_the_results": {"notes": ["The polarisation would be the change from a reference, a non-polar structure halfway to the reversed crystal, and each one that DFT was given couldn't be relaxed, or changed too far as it relaxed. The search found only far references, which take a large shear, or a shift of over 1.2 Å for some atom or 0.56 Å as a root mean square. A real crystal may well not switch by so long a route. Of four far references that were found, DFT was given only the nearest two."]}, "run_times": {"this_calculation": ["The learned potential PET-OMat, screening of polarisation-switching paths (10 atoms, 4 paths): 20 s on 4 vCPUs (Intel Xeon).", "r²SCAN+rVV10 relaxation (10 atoms, 3×3×3 k-mesh, 21 steps): 58 s on 4 vCPUs (AMD EPYC).", "r²SCAN+rVV10 relaxation, 6 runs (10 atoms): from 13 s (147 k-points, 2 steps) to 34 s (3×3×3 k-mesh, 31 steps) on 16 vCPUs (AMD EPYC), summing to 2.3 min.", "r²SCAN+rVV10 single point (10 atoms, 288 k-points): 15 s on 16 vCPUs (AMD EPYC).", "Together these used 47 vCPU-minutes."]}}